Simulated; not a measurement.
{"formula": "MgV2O6", "space_group": "C2/m", "property": "relaxed structure and ground state", "method": {"name": "vdW-DF2", "program": "VASP 6.6.1", "in_general": "The crystal is relaxed with density functional theory in VASP, a plane-wave PAW code, using vdW-DF2, a nonlocal van der Waals functional, with spin. DFT starts from a learned potential's guess (PET-MAD or PET-OMat) where that lies near the starting structure, and from the starting structure too where the guess goes far. A few collinear magnetic orders are tried wherever a moment survives, and the relaxation keeps the starting symmetry unless such an order lowers it. All this is at 0 K, for perfectly ordered crystals, without zero-point energy, spin–orbit coupling or a Hubbard U. VASP gives the energies, forces and stresses, and our own optimiser moves the atoms and the cell, with the stress corrected for the finite cutoff."}, "caution": "Some of these results are doubtful; see the notes after them.", "values": {"volume_Å3_per_atom": 13.62, "density_g_per_cm3": 3.01, "formation_energy_eV_per_atom": -2.809, "band_gap_eV": 2.2, "least_direct_gap_eV": 2.59, "magnetic_order": "none"}, "structure": {"cell": {"a": 10.382, "b": 3.193, "c": 8.013, "beta": 112.61}, "sites": [["Mg", "2a", 0, 0, 0], ["V", "4i", 0.199, 0, 0.7006], ["O", "4i", 0.0933, 0, 0.8119], ["O", "4i", 0.3297, 0, 0.4202], ["O", "4i", 0.3671, 0, 0.8581]], "relaxed_in": "vdW-DF2", "starting_structure": "a measured one from the Crystallography Open Database", "before_relaxation": {"space_group": "C2/m", "cell": {"a": 9.279, "b": 3.502, "c": 6.731, "beta": 111.77}, "sites": [["Mg", "2a", 0, 0, 0], ["V", "4i", 0.1949, 0, 0.6564], ["O", "4i", 0.0393, 0, 0.7236], ["O", "4i", 0.307, 0, 0.4348], ["O", "4i", 0.3483, 0, 0.8867]]}}, "measured": ["Measured at an unlisted temperature: a = 9.279 Å, b = 3.502 Å, c = 6.731 Å and β = 111.77° (Ng and Calvo, Canadian Journal of Chemistry 50, 3619, 1972; COD 1522587). The relaxed volume is 20.7% larger. In the measured cell, the relaxed fractional coordinates put the farthest atom 0.62 Å from its measured place."], "notes_on_the_results": {"notes": ["Relaxed MgV₂O₆: space group C2/m, 9 atoms in the primitive cell, 13.62 Å³ per atom, 3.01 g/cm³", "Neighbours: Mg has 6 O (2 at 2.08 and 4 at 2.13 Å) [MgO₆ octahedron, angles 83 to 97°]. V has 4 O (1 at 1.66, 1 at 1.72 and 2 at 1.83 Å) [VO₄ tetrahedron, uneven bonds, angles 106 to 121°]. O1 has 1 V at 1.66 Å and 1 Mg at 2.08 Å. O2 has 2 V at 1.83 Å (121° apart). O3 has 1 V at 1.72 Å and 2 Mg at 2.13 Å. The shortest Mg–Mg distance is 3.19 Å, V–V 3.19 Å and Mg–V 3.51 Å.", "The strongest bonds, judged by their lengths, form layers, and the shortest contact between those is O–O at 2.92 Å.", "DFT ends in this structure from the starting structure. From a learned potential's guess it ends in another form, which isn't clearly lower.", "Formation energy: −2.809 eV per atom, from hcp Mg (space group P6_3/mmc), bcc V (space group Im-3m) and O₂ molecules.", "Magnetism: no moments survive from a start with parallel spins.", "Band gap (vdW-DF2): 2.20 eV, indirect, from the zone-boundary point k = (0, 0, 0.5) to a point near k = (0.03, 0.47, 0.02). The least direct gap is 2.59 eV, at a point near k = (0, 0.46, 0.5). Here k is in the reciprocal axes of the conventional cell."]}, "run_times": {"this_calculation": ["VASP, vdW-DF2 single point, 2 runs (9 atoms, spin-polarised, light settings): 53 s (60 k-points) and 57 s (45 k-points) on 16 vCPUs (AMD EPYC).", "The learned potential PET-OMat, finite-difference Hessian to precondition DFT's relaxation, 7 runs (9 atoms): 8 to 11 s each on 4 vCPUs (AMD EPYC), summing to 65 s.", "VASP, vdW-DF2 relaxation, 7 runs (9 atoms): from 85 s (25 k-points, 3 steps) to 12 min (45 k-points, 20 steps) on 16 vCPUs, summing to 30 min.", "VASP, vdW-DF2 single point with band energies (9 atoms, 100 k-points, bands at 171 k-points): 2.2 min on 16 vCPUs (AMD EPYC).", "Together these used 9.1 vCPU-hours."]}}